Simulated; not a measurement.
{"material": "amorphous Zr₈₆Sc₁₄ oxide", "family": "amorphous high-κ oxides", "design": {"base": "Zr", "second": "Sc", "second_percent": 14, "third": null, "third_percent": 0, "fourth": null, "fourth_percent": 0, "nitrogen": 0}, "nominal_atomic_percent": {"O": 65.87, "Sc": 4.78, "Zr": 29.35}, "method": "One cell of this glass, which learned potentials quenched from the melt and DFT then relaxed. One cell's values scatter about the glass's. Springs kept the hot anions from pairing. So fast a quench leaves more disorder than a real glass has, and the composition may really crystallise or unmix. VASP then calculated the cells in r²SCAN+rVV10 at one k-point, without spin. A cell counts as relaxed if no force is over 0.15 eV/Å. A learned potential proposes how the ions follow a strain or a field, and directions in which it slides are pinned. That can leave one cell's modulus a fifth too high. The moduli are Voigt's averages, an upper bound. Neighbours are counted within 1.32 times the cation's usual distance to its three nearest anions, and their means are over the cations. The mean bond length averages each kind of bond's median. The formation energy is from the elements' crystals and molecules, whose runs had their own cutoff and k-meshes, with no correction. The electrons' responses are plain r²SCAN's. The spectrum is of independent electrons on a finer mesh, with the empty bands raised by HSE06's shift. Tauc's line is fitted where α is 30,000 to 200,000 per cm, and no gap is given where it ends well below the cells' lowest transitions. The index is at 633 nm, from ε∞ in a finite field, with that spectrum's dispersion.", "check_against_measurements": {"summary": "Against measurements on dense films and bulk glasses of oxides and oxynitrides, this method's mean error, and its root-mean-square error in a change, were: density 1% low and 5% (45 cases); Young's modulus 18% low and 21% (29 cases); index 1% high and 3% (34 cases); dielectric constant κ 3% low and 37% (76 cases); Tauc gap 13% low and 23% (31 cases, and 1 with no value). Over amorphous materials of all sorts, they were 1% high and 2% for 50 bond lengths, and 1% high and 13% for 53 coordination numbers. No formation energy or thermal conductivity was compared.", "properties": {"density": {"bar": "met", "least_change_taken_as_resolved": "12%"}, "Young's modulus": {"bar": "missed, with an error in a change of 21% (23% among films), against a bar of 11% and 64% for predicting no change", "least_change_taken_as_resolved": "26%"}, "refractive index": {"bar": "missed, with an error in a change of 4.1% among films, against a bar of 3.5% and 19% for predicting no change", "least_change_taken_as_resolved": "7%"}, "dielectric constant κ": {"bar": "missed, with an error in a change of 37% (45% among films), against a bar of 15% and 90% for predicting no change", "least_change_taken_as_resolved": "57%"}, "Tauc gap": {"bar": "missed, with an error in a change of 23%, against a bar of 9% and 39% for predicting no change", "least_change_taken_as_resolved": "26%"}, "mean bond length": {"bar": "missed, with an error in a change of 2.7% among films, against a bar of 2% and 22% for predicting no change", "least_change_taken_as_resolved": "4%"}, "mean coordination number": {"bar": "missed, with an error in a change of 13% (15% among films), against a bar of 10% and 69% for predicting no change", "least_change_taken_as_resolved": "17%"}}}, "known_limit": "In the comparison with measurements, five of nine films with much La or Zr had a calculated κ of 1.6 to 1.8 times the measured one, though two of LaLuO₃ had a third too little. So a rise in κ that comes from adding either may not be real.", "atoms_in_the_cell": {"O": 64, "Sc": 4, "Zr": 29}, "density_g_per_cm3": 5.7, "youngs_modulus_gpa": 174.148, "mean_coordination": 6.939, "mean_bond_length_angstrom": 2.148, "formation_energy_ev_per_atom": -3.72, "static_dielectric_constant": 26.613, "refractive_index": 2.254, "tauc_gap_ev": 4.988, "bulk_modulus_gpa": 169.288, "shear_modulus_gpa": 65.541, "electronic_dielectric_constant": 4.905, "hse06_gap_between_levels_at_gamma_ev": 5.001, "failures": [], "structure_from_the_learned_potential": {"cubic_cell_side_angstrom": 10.41, "positions_angstrom": {"O": [[6.19, 9.058, 6.932], [10.058, 3.643, 7.333], [6.17, 8.054, 3.722], [2.595, 5.121, 3.264], [9.098, 7.554, 1.382], [1.79, 1.373, 9.991], [4.945, 2.678, 6.095], [3.16, 9.37, 2.451], [7.4, 3.41, 7.744], [5.163, 4.504, 2.513], [5.204, 10.119, 4.891], [7.41, 3.981, 1.132], [6.667, 0.852, 8.531], [3.312, 7.413, 4.607], [9.15, 1.5, 8.517], [7.008, 8.899, 9.878], [1.112, 9.566, 5.315], [7.437, 5.726, 9.581], [1.439, 1.476, 7.364], [10.124, 6.295, 6.78], [7.583, 5.883, 6.912], [0.566, 7.151, 4.667], [0.322, 1.908, 1.843], [8.556, 7.867, 5.183], [0.516, 9.202, 8.35], [1.372, 7.301, 1.83], [1.982, 9.441, 0.17], [10.127, 6.275, 9.775], [8.461, 2.294, 2.905], [2.34, 6.942, 10.027], [0.15, 4.613, 4.751], [3.701, 4.841, 0.028], [2.352, 3.118, 5.191], [8.744, 4.986, 3.061], [2.847, 8.043, 7.588], [2.117, 3.728, 8.958], [3.429, 10.39, 6.595], [10.245, 1.854, 4.889], [9.59, 9.842, 0.147], [3.98, 1.643, 8.439], [2.92, 1.177, 3.602], [6.834, 6.383, 1.731], [5.098, 6.72, 7.0], [4.219, 9.497, 9.362], [5.598, 3.136, 10.171], [4.147, 6.7, 1.75], [6.656, 5.498, 4.487], [8.615, 8.023, 8.093], [0.32, 4.638, 1.58], [2.354, 5.282, 6.977], [7.957, 3.653, 5.224], [5.485, 2.12, 3.29], [7.12, 1.103, 5.75], [4.644, 4.469, 7.978], [4.1, 1.03, 0.984], [0.503, 9.905, 2.478], [9.344, 3.78, 9.856], [7.939, 9.868, 3.103], [2.722, 3.1, 1.709], [5.085, 6.939, 9.692], [8.96, 10.093, 6.549], [5.507, 9.37, 1.459], [7.606, 1.044, 0.527], [4.309, 4.869, 5.02]], "Sc": [[4.181, 8.453, 6.165], [5.679, 0.191, 10.192], [3.163, 3.328, 7.122], [1.546, 8.48, 3.52]], "Zr": [[0.367, 8.085, 0.148], [3.668, 8.321, 0.608], [5.979, 4.574, 6.425], [4.92, 6.365, 3.644], [1.99, 0.697, 1.574], [6.63, 7.42, 8.302], [4.775, 0.194, 3.016], [3.455, 6.193, 8.406], [7.31, 9.493, 5.162], [10.152, 3.396, 3.207], [8.514, 9.941, 8.802], [5.338, 0.906, 6.885], [9.15, 0.588, 1.89], [7.524, 2.698, 9.677], [10.223, 8.377, 6.489], [3.589, 2.762, 10.167], [8.827, 5.829, 5.054], [8.76, 2.118, 6.412], [2.428, 10.148, 8.456], [1.624, 1.095, 5.382], [9.113, 5.273, 8.215], [5.666, 5.23, 0.485], [2.183, 5.443, 1.317], [7.213, 8.301, 1.872], [3.692, 3.253, 3.584], [0.458, 2.623, 8.946], [6.977, 3.691, 3.227], [8.881, 5.513, 0.958], [1.869, 5.641, 5.115]]}}, "structure_relaxed_by_dft": {"cubic_cell_side_angstrom": 10.39, "positions_angstrom": {"O": [[6.181, 9.048, 6.935], [10.059, 3.621, 7.344], [6.1, 8.117, 3.706], [2.46, 4.996, 3.245], [9.088, 7.522, 1.34], [1.815, 1.355, 9.961], [4.935, 2.698, 6.083], [3.156, 9.347, 2.464], [7.391, 3.418, 7.74], [5.143, 4.488, 2.51], [5.199, 10.139, 4.922], [7.379, 3.977, 1.143], [6.662, 0.842, 8.515], [3.277, 7.377, 4.573], [9.137, 1.498, 8.519], [7.005, 8.865, 9.889], [1.144, 9.506, 5.329], [7.415, 5.726, 9.586], [1.435, 1.482, 7.368], [10.114, 6.279, 6.776], [7.557, 5.887, 6.909], [0.52, 7.105, 4.623], [0.321, 1.937, 1.749], [8.535, 7.858, 5.193], [0.505, 9.165, 8.374], [1.374, 7.314, 1.791], [1.969, 9.433, 0.182], [10.119, 6.235, 9.722], [8.501, 2.311, 2.919], [2.318, 6.934, 9.978], [0.152, 4.578, 4.78], [3.684, 4.828, 0.031], [2.373, 3.085, 5.212], [8.756, 4.985, 3.048], [2.795, 8.028, 7.526], [2.108, 3.721, 8.962], [3.412, 0.0, 6.572], [10.261, 1.838, 4.877], [9.563, 9.824, 0.175], [3.987, 1.63, 8.432], [2.955, 1.166, 3.604], [6.759, 6.414, 1.764], [5.071, 6.716, 6.954], [4.203, 9.467, 9.327], [5.581, 3.125, 10.155], [4.077, 6.656, 1.757], [6.665, 5.501, 4.464], [8.6, 8.003, 8.094], [0.314, 4.636, 1.525], [2.352, 5.239, 6.972], [7.938, 3.65, 5.227], [5.505, 2.102, 3.293], [7.125, 1.114, 5.746], [4.632, 4.465, 7.977], [4.116, 1.005, 0.988], [0.507, 9.95, 2.554], [9.31, 3.771, 9.859], [7.876, 9.874, 3.08], [2.721, 3.024, 1.704], [5.058, 6.931, 9.668], [8.963, 10.082, 6.549], [5.466, 9.317, 1.42], [7.569, 1.035, 0.536], [4.277, 4.895, 4.983]], "Sc": [[4.142, 8.441, 6.124], [5.648, 0.196, 10.161], [3.142, 3.303, 7.132], [1.525, 8.448, 3.507]], "Zr": [[0.361, 8.066, 0.071], [3.643, 8.303, 0.622], [5.951, 4.583, 6.396], [4.964, 6.382, 3.607], [2.01, 0.719, 1.59], [6.612, 7.406, 8.276], [4.8, 0.152, 3.014], [3.437, 6.194, 8.374], [7.306, 9.49, 5.143], [10.203, 3.421, 3.181], [8.498, 9.929, 8.791], [5.344, 0.908, 6.855], [9.15, 0.61, 1.895], [7.501, 2.691, 9.657], [10.217, 8.35, 6.488], [3.585, 2.753, 10.161], [8.831, 5.824, 5.035], [8.792, 2.124, 6.388], [2.421, 10.152, 8.459], [1.661, 1.064, 5.376], [9.089, 5.246, 8.2], [5.642, 5.222, 0.485], [2.164, 5.45, 1.291], [7.228, 8.317, 1.783], [3.701, 3.24, 3.584], [0.453, 2.61, 8.984], [6.981, 3.661, 3.221], [8.859, 5.487, 0.947], [1.887, 5.624, 5.106]]}}, "run_times": ["melt and quench on the learned potential PET-MAD-S 1.6 (with VASP's single points, to correct its pressure), 6 runs (97 to 102 atoms): 3,798 to 9,732 s each on 4 vCPUs (AMD EPYC, Intel Xeon).", "r²SCAN+rVV10 relaxation in VASP, 6 runs (97 to 102 atoms): 397 to 1,967 s each on 16 vCPUs (AMD EPYC).", "r²SCAN response to a field in VASP, 4 runs (97 to 102 atoms): 1,057 to 2,694 s each on 16 vCPUs (AMD EPYC, Intel Xeon).", "r²SCAN+rVV10 force constants in VASP, 4 runs (97 to 102 atoms): 706 to 767 s each on 16 vCPUs (AMD EPYC, Intel Xeon).", "r²SCAN+rVV10 elastic constants in VASP, 6 runs (97 to 102 atoms): 530 to 1,665 s each on 16 vCPUs (AMD EPYC, Intel Xeon).", "HSE06 levels in VASP, 4 runs (97 to 102 atoms): 190 to 307 s each on 16 vCPUs (AMD EPYC, Intel Xeon).", "r²SCAN optical spectrum in VASP, 4 runs (97 to 102 atoms): 626 to 1,267 s each on 16 vCPUs (AMD EPYC, Intel Xeon)."]}